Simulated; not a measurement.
{"formula": "C7H6AgN5", "space_group": "P2_1/c", "property": "orbital make-up of the electronic states", "method": {"name": "r²SCAN+rVV10, with Löwdin's projections of the states", "program": "our DFT code", "known_error": "In our tests on 61 crystals, our DFT code and VASP agreed within 0.05 eV on a centre and 1 point on a share nine times in ten, but another choice of orbitals often changes a share by 10 to 60% of itself, and typically moves a centre by 0.1 eV, or by 0.3 for an early metal's d and 0.7 for a metal's p."}, "notes": ["Our DFT code projects the states on free atoms' orbitals, made orthogonal by Löwdin's method, and our own script averages over energy, so counts and shares are approximate.", "A shell's centre is the mean energy of the middle 80% of its filled states, over all its element's atoms, and its marks are the means around their 10% and 90% points. Its count includes its share of the bonds, so a formally empty shell has one too.", "Energies are from the valence-band top, and states are counted down to −12 eV. A shell may have gaps between its marks, so its centre is a mean and needn't be a level. Weight in a distant band can pull a mark far out, and the centre too.", "The shares of the highest filled and the lowest empty state are means over any states that are degenerate with them. Those within 0.3 eV can differ, since a flatter band nearby can outweigh that state.", "The rest of the states lies in shells that aren't named, such as most elements' outer s, or in no orbital, as between the atoms. Most metals' empty p shells aren't projected on, so their neighbours' counts and shares take in part of that weight.", "The remaining notes are on the crystal's structure and ground state.", "The gap in r²SCAN+rVV10 is typically 20 to 30% too narrow, by our tests."], "caution": "Some of these results are doubtful; see the notes after them.", "structure": {"cell": {"a": 9.587, "b": 6.454, "c": 12.565, "beta": 106.68}, "sites": [["Ag", "4e", 0.0883, 0.1836, 0.285], ["C", "4e", 0.1314, 0.226, 0.5461], ["C", "4e", 0.2878, 0.1977, 0.5839], ["C", "4e", 0.3547, 0.1197, 0.6903], ["C", "4e", 0.3759, 0.248, 0.0167], ["C", "4e", 0.4081, 0.6567, 0.8378], ["C", "4e", 0.4744, 0.7303, 0.9454], ["C", "4e", 0.4959, 0.6009, 0.7705], ["N", "4e", 0.0464, 0.2365, 0.1119], ["N", "4e", 0.0479, 0.2246, 0.4405], ["N", "4e", 0.09, 0.7143, 0.4551], ["N", "4e", 0.0892, 0.737, 0.5571], ["N", "4e", 0.2575, 0.6372, 0.7987], ["H", "4e", 0.2055, 0.7153, 0.8466], ["H", "4e", 0.2158, 0.6678, 0.7158], ["H", "4e", 0.2876, 0.0701, 0.7422], ["H", "4e", 0.3268, 0.1838, 0.9346], ["H", "4e", 0.4071, 0.7279, 0.4983], ["H", "4e", 0.4454, 0.5417, 0.6877]], "relaxed_in": "r²SCAN+rVV10", "starting_structure": "a measured one from the Crystallography Open Database"}, "values": {"filled_shells": {"Ag 4d": {"electrons_per_atom": 9.8, "centre_eV": -2.67, "lower_mark_eV": -4.4, "upper_mark_eV": -1.4}, "C 2p": {"electrons_per_atom": 2.8, "centre_eV": -5.3, "lower_mark_eV": -10.3, "upper_mark_eV": -1.3}, "N 2p": {"electrons_per_atom": 3.5, "centre_eV": -5.22, "lower_mark_eV": -10.7, "upper_mark_eV": -1.6}, "H 1s": {"electrons_per_atom": 0.6, "centre_eV": -6.59, "lower_mark_eV": -10.3, "upper_mark_eV": -3.6}}, "shares_within_0.3_eV_of_the_valence_band_top_percent": {"C 2p": 45, "N 2p": 39, "Ag 4d": 11, "the rest": 5}, "shares_within_0.3_eV_of_the_conduction_band_bottom_percent": {"C 2p": 53, "N 2p": 32, "H 1s": 1, "Ag 4d": 1, "the rest": 12}, "shares_of_the_highest_filled_state_percent": {"C 2p": 44, "N 2p": 40, "Ag 4d": 12, "the rest": 4}, "shares_of_the_lowest_empty_state_percent": {"C 2p": 56, "N 2p": 25, "H 1s": 1, "the rest": 18}}, "ground_state": {"method": "r²SCAN+rVV10", "program": "our DFT code", "energy_above_hull_meV_per_atom": 246, "magnetic_order": "none"}, "notes_on_the_results": {"notes": ["What a shell has below the lowest energy that is counted, as in the 2s bands of N, O and F, is left out, so its count can be short. That limit may run through a band here, so the marks and centres of C 2p, N 2p and H 1s may depend on it.", "The remaining notes are on the crystal's structure and ground state.", "Its volume ends 7% smaller than in the measured structure from which it began. The calculation leaves out thermal and zero-point expansion."]}, "run_times": {"this_property": ["Our DFT code, r²SCAN+rVV10 single point with density of states (76 atoms, 36 k-points, 270-point k-mesh for the density of states): 5.5 min on 16 vCPUs (AMD EPYC)."]}}